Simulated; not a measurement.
{"formula": "Pd2SnTe", "space_group": "P2_1/c", "property": "orbital make-up of the electronic states", "method": {"name": "r²SCAN, with Löwdin's projections of the states", "program": "our DFT code", "known_error": "In our tests on 61 crystals, our DFT code and VASP agreed within 0.05 eV on a centre and 1 point on a share nine times in ten, but another choice of orbitals often changes a share by 10 to 60% of itself, and typically moves a centre by 0.1 eV, or by 0.3 for an early metal's d and 0.7 for a metal's p."}, "notes": ["Our DFT code projects the states on free atoms' orbitals, made orthogonal by Löwdin's method, and our own script averages over energy, so counts and shares are approximate.", "A shell's centre is the mean energy of the middle 80% of its filled states, over all its element's atoms, and its marks are the means around their 10% and 90% points. Its count includes its share of the bonds, so a formally empty shell has one too.", "Energies are from the Fermi level, and states are counted down to −12 eV, or −17 for Sn 5s, Sn 5p, Te 5s and Te 5p. A shell may have gaps between its marks, so its centre is a mean and needn't be a level. Weight in a distant band can pull a mark far out, and the centre too.", "Densities of states are of both spins, and are converged to about 5%, except beside narrow peaks and in dips. Those at the Fermi level are averaged over about 0.1 eV, so beside a steep edge they take in its tail.", "The rest of the states lies in shells that aren't named, such as most elements' outer s, or in no orbital, as between the atoms. Most metals' empty p shells aren't projected on, so their neighbours' counts and shares take in part of that weight.", "These states are calculated without spin–orbit coupling, which would split Sn 5p and Te 5p."], "values": {"filled_shells": {"Pd 4d": {"electrons_per_atom": 9.3, "centre_eV": -3.46, "lower_mark_eV": -5.1, "upper_mark_eV": -1.9}, "Sn 5s": {"electrons_per_atom": 1.5, "centre_eV": -7.72, "lower_mark_eV": -9.5, "upper_mark_eV": -2.2}, "Sn 5p": {"electrons_per_atom": 2.5, "centre_eV": -3.59, "lower_mark_eV": -6.7, "upper_mark_eV": -0.8}, "Te 5s": {"electrons_per_atom": 1.8, "centre_eV": -12.02, "lower_mark_eV": -12.9, "upper_mark_eV": -6.1}, "Te 5p": {"electrons_per_atom": 4.2, "centre_eV": -3.83, "lower_mark_eV": -6.0, "upper_mark_eV": -0.9}}, "states_at_the_fermi_level_per_eV_per_atom": 0.33, "mean_states_per_eV_per_atom_in_ranges_from_the_fermi_level": {"−1.5 to 0 eV": 0.44, "−0.3 to 0 eV": 0.27, "0 to 0.3 eV": 0.38, "0 to 1.5 eV": 0.39}, "shares_at_the_fermi_level_percent": {"Pd 4d": 33, "Te 5p": 28, "Sn 5p": 21, "Sn 5s": 9, "Te 5s": 3, "the rest": 6}, "states_at_the_fermi_level_per_eV_per_atom_of_its_element": {"Pd 4d": 0.22, "Sn 5s": 0.12, "Sn 5p": 0.28, "Te 5s": 0.033, "Te 5p": 0.36}}, "structure": {"cell": {"a": 8.653, "b": 6.753, "c": 5.857, "beta": 97.34}, "sites": [["Pd", "4e", 0.1323, 0.2132, 0.0128], ["Pd", "4e", 0.3349, 0.7145, 0.5736], ["Sn", "4e", 0.1034, 0.593, 0.8091], ["Te", "4e", 0.364, 0.0704, 0.7701]], "relaxed_in": "r²SCAN", "starting_structure": "a calculated one from the Alexandria database"}, "ground_state": {"method": "r²SCAN", "program": "our DFT code", "energy_above_hull_meV_per_atom": 8, "magnetic_order": "none"}, "notes_on_the_results": {"notes": ["Within 1.5 eV of the Fermi level the density of states, per eV and atom and averaged over about 0.1 eV, is highest (0.59) at −1.00 eV. Within 1.5 eV of the Fermi level it is lowest (0.25) at −0.15 eV."]}, "run_times": {"this_property": ["Our DFT code, r²SCAN single point with density of states (16 atoms, 144 k-points, 960-point k-mesh for the density of states): 2.5 min on 16 vCPUs (Intel Xeon)."]}}